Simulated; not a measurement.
{"material": "amorphous AlTaO₄ on monolayer MoS₂", "family": "amorphous insulators on monolayer channels", "design": {"channel": "MoS2", "host": "Ta", "guest": "Al", "share": 0.5, "nitrogen": 0}, "what": "one periodic stack of amorphous AlTaO₄ and monolayer MoS₂, with two interfaces", "formula": "Al20Mo12Ta20H8O84S24", "method": "A stack is periodic, with one perfect trigonal prismatic sheet of 12 formula units between the two faces of a film of the insulator. The film was melted and quenched alone by the learned potential PET-MAD, with every mass set to 25 u, and four hydrogens on each face, which extra anions balance (two H₂O in an oxide). Restraints kept it within 21 Å, the anions apart, and each hydrogen on an anion near its face. That potential, with D3's dispersion, laid the sheet on the film and set the stack's height. Then r²SCAN+rVV10 relaxed its atoms for up to about eight steps at Γ, and r²SCAN at one other k-point lined up the sheet and the film's middle by the potentials at their atoms. The insulator's edges are medians over 6 cells of the glass alone, which PET-MAD quenched and r²SCAN relaxed. They are from PBE0 with 1/ε∞ of exact exchange, in one snapshot of PET-MAD's zero-point and 300 K vibrations. The sheet is cut from the 2H crystal, as r²SCAN+rVV10 relaxes that. Its edges are the free sheet's in HSE06, each moved as spin–orbit coupling moves r²SCAN's. The code is our DFT code, but for the crystal, the spin–orbit shifts and the glass's ε∞, which are VASP's.", "check_against_measurements": {"summary": "This method failed its check, against 20 barriers for holes by photoemission on MoS₂ and WS₂ of one or more layers. A change of insulator was 1.31 eV off (root mean square), where 0.5 was allowed and predicting no change gives 1.28. The values were 1.0 eV off, and the worst, one each of TiO₂ and ZnO, 2.5 eV. Three changes of channel on silica were 0.95 eV off, against 0.57. Six conduction edges by internal photoemission were from 0.4 eV too low to 1.4 eV too high. These figures are from before hydrogen was tethered to the anions in the melt. The channel's gap, which the barrier for electrons subtracts, is unchecked, as are the density, the permittivity and the bonds.", "properties": {}}, "caveats": ["The barriers rest on the dipoles of the film's faces, which the potential and the assumed amount of hydrogen set, and the standard errors leave that out. The potential feels no long-range field, and nothing keeps a film unpolarised. So a stack's barriers are for the film's middle, between faces whose own can differ by 2 eV. An insulator that is grown on a sheet may meet it quite differently, and its screening of the sheet's gap isn't included.", "A stack has a gap if r²SCAN gives it over 0.3 eV at its one k-point. The others are averaged in, and the mean is unsound if they are the majority.", "By our own rule, a cell is partly crystallised if its cations' strongest Bragg peak is over half a perfect crystal's. Glassy ones have 0.15 to 0.4 of it, and some lie between.", "The hybrid's gaps of these glasses can miss those of real films by about 2 eV either way. Silica's is 9.9 eV against a measured 8.9 (Afanas'ev and Stesmans, 2000).", "The quick quench leaves defects in some films, such as molecules of water, or silicon with under four anions."], "against_photoemission": "This very pair wasn't compared. In the check's Al₂O₃ on monolayer MoS₂, the insulator's conduction edge over the channel's valence edge is 0.31 eV above one group's measured value, and the barrier for holes is 0.61 eV below one group's measured value. In the check's Al₂O₃ on multilayer MoS₂, the barrier for holes is within 0.1 eV of the median of 2 series of measurements (whose values span 0.0 eV). In the check's Al₀.₅₇Hf₀.₄₃O₁.₇₂ on multilayer MoS₂, the barrier for holes is 0.18 eV below one group's measured value. In the check's Al₀.₇₁Hf₀.₂₉O₁.₆₅ on multilayer MoS₂, the barrier for holes is 0.25 eV below one group's measured value. This design may miss by another amount.", "this_stack": {"electron_barrier_ev": 2.36, "hole_barrier_ev": 1.913, "r2scan_gap_at_one_k_point_ev": 2.08}, "mean_of_all_stacks": {"electron_barrier_ev": 1.552, "hole_barrier_ev": 2.721, "percent_with_a_gap": 100.0}, "partly_crystallised": false, "strongest_bragg_peak_of_the_cations": 0.186, "closest_pair_across_without_hydrogen": {"atoms": "S–Al", "angstrom": 2.55}, "hydrogens_on_no_anion": 0, "oxygens_with_two_or_more_hydrogens": 2, "quench_ps": 14.4, "structure_from_learned_potential": {"lattice_angstrom": [[11.0, 0.0, 0.0], [-5.5, 9.526, 0.0], [0.0, 0.0, 25.87]], "sites_fractional": [["Mo", 0.1899, 0.6937, 0.0538], ["S", 0.8568, 0.3594, 0.9938], ["S", 0.8546, 0.3604, 0.1141], ["Mo", 0.3568, 0.0267, 0.0535], ["S", 0.0233, 0.6922, 0.993], ["S", 0.02, 0.6931, 0.1121], ["Mo", 0.1905, 0.1937, 0.0543], ["S", 0.8581, 0.8616, 0.9934], ["S", 0.856, 0.8597, 0.1126], ["Mo", 0.3563, 0.5268, 0.0542], ["S", 0.0243, 0.1968, 0.9952], ["S", 0.0224, 0.1927, 0.1146], ["Mo", 0.5224, 0.8602, 0.0532], ["S", 0.19, 0.5265, 0.9947], ["S", 0.1905, 0.5287, 0.1147], ["Mo", 0.5221, 0.3592, 0.0538], ["S", 0.1914, 0.0287, 0.9933], ["S", 0.1897, 0.0255, 0.1136], ["Mo", 0.6877, 0.6924, 0.0528], ["S", 0.3558, 0.3603, 0.9939], ["S", 0.3568, 0.3604, 0.1142], ["Mo", 0.8556, 0.028, 0.0534], ["S", 0.5206, 0.6925, 0.9932], ["S", 0.5234, 0.6945, 0.1135], ["Mo", 0.6888, 0.193, 0.0536], ["S", 0.3562, 0.8604, 0.9933], ["S", 0.3568, 0.8608, 0.1137], ["Mo", 0.855, 0.5258, 0.0532], ["S", 0.5231, 0.1935, 0.9935], ["S", 0.5227, 0.1931, 0.1136], ["Mo", 0.0244, 0.8604, 0.0526], ["S", 0.6887, 0.5257, 0.9937], ["S", 0.6888, 0.5275, 0.1134], ["Mo", 0.0235, 0.3614, 0.0549], ["S", 0.6891, 0.0272, 0.9932], ["S", 0.6886, 0.0266, 0.1136], ["O", 0.6689, 0.3697, 0.4731], ["O", 0.8686, 0.6155, 0.5415], ["O", 0.9859, 0.3952, 0.6204], ["O", 0.0307, 0.0937, 0.5851], ["Ta", 0.1131, 0.6827, 0.382], ["Al", 0.7056, 0.7623, 0.4271], ["O", 0.0941, 0.3889, 0.8859], ["O", 0.4547, 0.8955, 0.6309], ["Al", 0.6067, 0.7864, 0.8368], ["O", 0.583, 0.9639, 0.3596], ["Al", 0.2944, 0.5662, 0.5786], ["O", 0.1402, 0.0293, 0.7714], ["Al", 0.8973, 0.8822, 0.894], ["Ta", 0.8529, 0.5612, 0.7643], ["Ta", 0.0484, 0.99, 0.419], ["O", 0.3952, 0.3824, 0.3681], ["Ta", 0.4432, 0.9848, 0.694], ["O", 0.4792, 0.8258, 0.8586], ["Ta", 0.8287, 0.0795, 0.7505], ["O", 0.0346, 0.0362, 0.3444], ["O", 0.7567, 0.1955, 0.5724], ["O", 0.8743, 0.1881, 0.6869], ["Ta", 0.498, 0.3287, 0.5115], ["O", 0.4164, 0.1295, 0.7325], ["O", 0.4321, 0.42, 0.4699], ["Ta", 0.1093, 0.1646, 0.2834], ["O", 0.405, 0.6407, 0.523], ["O", 0.3698, 0.5736, 0.6386], ["O", 0.6084, 0.9204, 0.5334], ["O", 0.3106, 0.1909, 0.5378], ["Al", 0.4334, 0.9162, 0.8178], ["O", 0.9639, 0.7378, 0.7352], ["O", 0.7218, 0.7702, 0.8806], ["Ta", 0.3949, 0.2067, 0.3817], ["O", 0.7903, 0.2339, 0.8639], ["O", 0.0373, 0.6479, 0.4508], ["O", 0.2775, 0.06, 0.3416], ["Ta", 0.983, 0.533, 0.5758], ["O", 0.7203, 0.1618, 0.4497], ["O", 0.623, 0.5436, 0.6525], ["O", 0.9736, 0.6, 0.8196], ["Al", 0.5075, 0.5503, 0.3374], ["O", 0.0738, 0.4772, 0.2558], ["O", 0.1063, 0.0041, 0.2553], ["Ta", 0.627, 0.0109, 0.5946], ["O", 0.3839, 0.2754, 0.8233], ["O", 0.8426, 0.2442, 0.3412], ["O", 0.1921, 0.6688, 0.8827], ["O", 0.0588, 0.5141, 0.3504], ["O", 0.1248, 0.7624, 0.3091], ["O", 0.0697, 0.9415, 0.6583], ["O", 0.7083, 0.6092, 0.7707], ["O", 0.5242, 0.1547, 0.5309], ["O", 0.5838, 0.4662, 0.5594], ["Al", 0.6711, 0.2276, 0.8166], ["Al", 0.0911, 0.9099, 0.3152], ["Ta", 0.3239, 0.0992, 0.7946], ["O", 0.981, 0.1999, 0.793], ["O", 0.4023, 0.1503, 0.4478], ["O", 0.6718, 0.6706, 0.3681], ["Ta", 0.535, 0.47, 0.7999], ["Ta", 0.9072, 0.9494, 0.629], ["Al", 0.0085, 0.3556, 0.3108], ["O", 0.1402, 0.9573, 0.4761], ["Al", 0.2057, 0.2326, 0.578], ["O", 0.7371, 0.9593, 0.6308], ["O", 0.224, 0.4683, 0.4365], ["O", 0.2932, 0.3031, 0.2589], ["Al", 0.0553, 0.6297, 0.2607], ["Al", 0.3169, 0.477, 0.49], ["O", 0.8214, 0.7726, 0.6032], ["O", 0.8521, 0.4305, 0.7155], ["O", 0.4281, 0.6477, 0.3332], ["O", 0.4948, 0.0978, 0.8297], ["O", 0.7097, 0.1515, 0.7641], ["O", 0.8301, 0.5411, 0.3861], ["O", 0.7802, 0.4396, 0.6152], ["O", 0.9821, 0.2084, 0.2588], ["O", 0.8737, 0.544, 0.2745], ["O", 0.3689, 0.8807, 0.4888], ["O", 0.891, 0.4153, 0.5113], ["Ta", 0.9549, 0.2241, 0.8645], ["O", 0.2573, 0.8938, 0.8211], ["Al", 0.7409, 0.5792, 0.597], ["O", 0.8625, 0.9292, 0.4335], ["O", 0.6, 0.4927, 0.297], ["O", 0.6765, 0.385, 0.7991], ["O", 0.3025, 0.7707, 0.3914], ["Al", 0.1002, 0.7549, 0.8513], ["Ta", 0.3144, 0.0052, 0.512], ["O", 0.1326, 0.3145, 0.337], ["Ta", 0.7809, 0.5912, 0.3236], ["Al", 0.463, 0.7834, 0.3742], ["O", 0.5732, 0.2324, 0.3615], ["O", 0.312, 0.2894, 0.6346], ["Ta", 0.4356, 0.4594, 0.6651], ["Al", 0.0252, 0.9144, 0.725], ["O", 0.2404, 0.931, 0.5758], ["Ta", 0.6838, 0.1493, 0.3797], ["O", 0.427, 0.4262, 0.7365], ["O", 0.4963, 0.6077, 0.8176], ["O", 0.7526, 0.6605, 0.4646], ["O", 0.8919, 0.7893, 0.2991], ["Al", 0.2258, 0.3531, 0.3937], ["Ta", 0.8435, 0.5573, 0.4696], ["Al", 0.4762, 0.8044, 0.4923], ["O", 0.2337, 0.3931, 0.5505], ["O", 0.0173, 0.6763, 0.624], ["O", 0.8952, 0.9627, 0.7085], ["Ta", 0.812, 0.3098, 0.6571], ["O", 0.7225, 0.9181, 0.792], ["O", 0.1311, 0.7237, 0.2053], ["O", 0.6157, 0.1444, 0.6582], ["O", 0.1735, 0.6158, 0.563], ["O", 0.051, 0.8372, 0.3835], ["O", 0.018, 0.8319, 0.8824], ["O", 0.2525, 0.8815, 0.6864], ["O", 0.4635, 0.8981, 0.7511], ["Al", 0.1471, 0.8468, 0.6316], ["O", 0.1892, 0.1876, 0.4199], ["Al", 0.7228, 0.2488, 0.5092], ["O", 0.6152, 0.5093, 0.8787], ["O", 0.5496, 0.7772, 0.4346], ["O", 0.9464, 0.06, 0.8917], ["H", 0.3562, 0.283, 0.2418], ["H", 0.8744, 0.8165, 0.2657], ["H", 0.0816, 0.4398, 0.2232], ["H", 0.1555, 0.8206, 0.2057], ["H", 0.5498, 0.464, 0.9066], ["H", 0.6631, 0.62, 0.884], ["H", 0.2961, 0.7125, 0.8802], ["H", 0.1507, 0.5636, 0.883]]}, "structure_after_r2scan": {"lattice_angstrom": [[11.0, 0.0, 0.0], [-5.5, 9.526, 0.0], [0.0, 0.0, 25.87]], "sites_fractional": [["Mo", 0.2158, 0.7192, 0.0489], ["S", 0.8837, 0.3856, 0.9886], ["S", 0.8822, 0.3865, 0.1097], ["Mo", 0.3828, 0.0525, 0.0485], ["S", 0.0498, 0.718, 0.9879], ["S", 0.048, 0.7207, 0.1072], ["Mo", 0.216, 0.2189, 0.0491], ["S", 0.8813, 0.885, 0.9884], ["S", 0.8836, 0.886, 0.1084], ["Mo", 0.3824, 0.5525, 0.05], ["S", 0.0502, 0.2215, 0.9895], ["S", 0.0491, 0.2184, 0.1098], ["Mo", 0.5492, 0.8858, 0.049], ["S", 0.2164, 0.5518, 0.9895], ["S", 0.2156, 0.5536, 0.1103], ["Mo", 0.5497, 0.3858, 0.0492], ["S", 0.2175, 0.0542, 0.9877], ["S", 0.2154, 0.051, 0.1089], ["Mo", 0.7146, 0.7181, 0.0489], ["S", 0.3827, 0.3866, 0.989], ["S", 0.3827, 0.3849, 0.1098], ["Mo", 0.8826, 0.0536, 0.0487], ["S", 0.5469, 0.7177, 0.989], ["S", 0.5498, 0.7199, 0.1098], ["Mo", 0.7162, 0.2192, 0.0489], ["S", 0.3827, 0.8855, 0.9883], ["S", 0.3822, 0.886, 0.1093], ["Mo", 0.8826, 0.5526, 0.0486], ["S", 0.5501, 0.2197, 0.9884], ["S", 0.5491, 0.2186, 0.1092], ["Mo", 0.0502, 0.8862, 0.0474], ["S", 0.7163, 0.5525, 0.9889], ["S", 0.7164, 0.5528, 0.1095], ["Mo", 0.0497, 0.3864, 0.0498], ["S", 0.7156, 0.0528, 0.9883], ["S", 0.7162, 0.0527, 0.1093], ["O", 0.677, 0.3541, 0.4919], ["O", 0.8584, 0.5981, 0.5444], ["O", 0.9811, 0.3815, 0.626], ["O", 0.021, 0.1034, 0.59], ["Ta", 0.1129, 0.6786, 0.3846], ["Al", 0.7006, 0.7576, 0.4296], ["O", 0.0768, 0.3887, 0.8806], ["O", 0.4396, 0.8908, 0.6245], ["Al", 0.5877, 0.7779, 0.8371], ["O", 0.5809, 0.96, 0.3618], ["Al", 0.3042, 0.5658, 0.5841], ["O", 0.1217, 0.024, 0.7704], ["Al", 0.8829, 0.8821, 0.89], ["Ta", 0.8403, 0.5611, 0.7626], ["Ta", 0.0408, 0.9791, 0.418], ["O", 0.3972, 0.3782, 0.3752], ["Ta", 0.425, 0.9735, 0.6885], ["O", 0.4559, 0.8152, 0.8555], ["Ta", 0.8082, 0.068, 0.749], ["O", 0.0247, 0.0258, 0.3447], ["O", 0.7619, 0.1905, 0.5644], ["O", 0.8644, 0.1609, 0.6805], ["Ta", 0.4943, 0.3012, 0.528], ["O", 0.3954, 0.1169, 0.7257], ["O", 0.4435, 0.4003, 0.4825], ["Ta", 0.117, 0.1645, 0.2866], ["O", 0.4021, 0.6328, 0.5256], ["O", 0.4117, 0.5789, 0.6357], ["O", 0.5966, 0.9233, 0.5237], ["O", 0.2944, 0.1726, 0.5433], ["Al", 0.4171, 0.9073, 0.8125], ["O", 0.9536, 0.7343, 0.7316], ["O", 0.7059, 0.7684, 0.8808], ["Ta", 0.3836, 0.1947, 0.3943], ["O", 0.7725, 0.2269, 0.8556], ["O", 0.0273, 0.6472, 0.4518], ["O", 0.2649, 0.044, 0.3557], ["Ta", 0.9821, 0.5159, 0.5811], ["O", 0.7494, 0.1774, 0.4451], ["O", 0.6727, 0.5546, 0.6638], ["O", 0.9597, 0.5968, 0.8173], ["Al", 0.5042, 0.5411, 0.3408], ["O", 0.0813, 0.4772, 0.2614], ["O", 0.1205, 0.0063, 0.2598], ["Ta", 0.6029, 0.0154, 0.5838], ["O", 0.372, 0.2715, 0.8166], ["O", 0.8313, 0.2403, 0.3341], ["O", 0.177, 0.6664, 0.8793], ["O", 0.0538, 0.5047, 0.3575], ["O", 0.1252, 0.7563, 0.3119], ["O", 0.0538, 0.9449, 0.6604], ["O", 0.7094, 0.62, 0.7797], ["O", 0.486, 0.1103, 0.5481], ["O", 0.5544, 0.4359, 0.5797], ["Al", 0.6557, 0.2224, 0.8078], ["Al", 0.0811, 0.8973, 0.3162], ["Ta", 0.3093, 0.0931, 0.7892], ["O", 0.9631, 0.1941, 0.7884], ["O", 0.4045, 0.1374, 0.4591], ["O", 0.6729, 0.6695, 0.3698], ["Ta", 0.5239, 0.4677, 0.7955], ["Ta", 0.8847, 0.9581, 0.6307], ["Al", 0.0076, 0.3514, 0.3138], ["O", 0.1288, 0.9452, 0.4749], ["Al", 0.2001, 0.2262, 0.5856], ["O", 0.7111, 0.9529, 0.62], ["O", 0.235, 0.4586, 0.4436], ["O", 0.3019, 0.3083, 0.267], ["Al", 0.0514, 0.6228, 0.2636], ["Al", 0.3271, 0.463, 0.4969], ["O", 0.8239, 0.7848, 0.6026], ["O", 0.8454, 0.4228, 0.716], ["O", 0.4268, 0.6404, 0.3343], ["O", 0.4816, 0.0905, 0.8219], ["O", 0.6971, 0.1549, 0.7521], ["O", 0.8003, 0.5122, 0.3931], ["O", 0.7784, 0.4161, 0.6134], ["O", 0.993, 0.2077, 0.2589], ["O", 0.8743, 0.5307, 0.2837], ["O", 0.3389, 0.8524, 0.4937], ["O", 0.9323, 0.4289, 0.5119], ["Ta", 0.9393, 0.2219, 0.86], ["O", 0.2426, 0.8878, 0.8159], ["Al", 0.7859, 0.6001, 0.6094], ["O", 0.8575, 0.9229, 0.4349], ["O", 0.5983, 0.4843, 0.3006], ["O", 0.6599, 0.3797, 0.7922], ["O", 0.3023, 0.7643, 0.3947], ["Al", 0.087, 0.7535, 0.848], ["Ta", 0.2876, 0.9788, 0.518], ["O", 0.1238, 0.3033, 0.3429], ["Ta", 0.7752, 0.5795, 0.329], ["Al", 0.4617, 0.778, 0.3744], ["O", 0.5618, 0.2239, 0.3692], ["O", 0.316, 0.2808, 0.6385], ["Ta", 0.474, 0.4568, 0.6546], ["Al", 0.0027, 0.9089, 0.7255], ["O", 0.1896, 0.8947, 0.5765], ["Ta", 0.6829, 0.149, 0.3778], ["O", 0.4501, 0.4332, 0.7273], ["O", 0.4797, 0.6013, 0.8145], ["O", 0.7427, 0.6525, 0.4679], ["O", 0.8896, 0.7744, 0.2968], ["Al", 0.2257, 0.3465, 0.3976], ["Ta", 0.8358, 0.553, 0.4729], ["Al", 0.458, 0.7888, 0.4912], ["O", 0.236, 0.3895, 0.5568], ["O", 0.9747, 0.658, 0.6281], ["O", 0.8611, 0.9397, 0.7097], ["Ta", 0.8005, 0.293, 0.6627], ["O", 0.702, 0.9195, 0.7942], ["O", 0.1158, 0.709, 0.2069], ["O", 0.6049, 0.1394, 0.6531], ["O", 0.1779, 0.6155, 0.5816], ["O", 0.0278, 0.8161, 0.3835], ["O", 0.0044, 0.8325, 0.8775], ["O", 0.2344, 0.8624, 0.6831], ["O", 0.4512, 0.8911, 0.7457], ["Al", 0.1093, 0.8314, 0.6361], ["O", 0.1897, 0.1797, 0.4229], ["Al", 0.7789, 0.2654, 0.5044], ["O", 0.5924, 0.494, 0.8779], ["O", 0.5404, 0.7643, 0.435], ["O", 0.9321, 0.0603, 0.8886], ["H", 0.375, 0.294, 0.2534], ["H", 0.8434, 0.8239, 0.2847], ["H", 0.0959, 0.443, 0.2291], ["H", 0.1407, 0.806, 0.2056], ["H", 0.5169, 0.4516, 0.9028], ["H", 0.6424, 0.6, 0.884], ["H", 0.2814, 0.7098, 0.8762], ["H", 0.134, 0.5605, 0.8791]]}, "definitions": "The barrier for holes is the channel's valence edge less the insulator's, and that for electrons is the insulator's conduction edge less the channel's. By our own rule, the glass's valence edge passes over one filled level for every 20 anions, which in oxides usually puts it 0.2 to 0.7 eV under the highest, and with nitrogen can put it further. Its conduction edge passes over up to as many empty levels that are spread over fewer than ten atoms.", "run_times": ["r²SCAN and HSE06 on the channel in our DFT code, 2 runs (3 to 12 atoms): 8 to 30 s each on 16 vCPUs (AMD EPYC, Intel Xeon).", "melt, quench and vibrations of the glass with PET-MAD, 6 runs (108 atoms): 1,697 to 1,790 s each on 4 vCPUs (AMD EPYC).", "r²SCAN relaxation of the glass in our DFT code, 6 runs (108 atoms): 125 to 575 s each on 16 vCPUs (AMD EPYC).", "levels of the glass in our DFT code, once with HSE06 and twice with dielectric-dependent PBE0, 6 runs (108 atoms): 189 to 618 s each on 16 vCPUs (AMD EPYC, Intel Xeon).", "melt and quench of the film with PET-MAD, 16 runs (132 atoms): 754 to 1,590 s each on 4 vCPUs (Intel Xeon).", "relaxation of the sheet on the film with PET-MAD and D3, 16 runs (168 atoms): 228 to 507 s each on 4 vCPUs (AMD EPYC, Intel Xeon).", "r²SCAN+rVV10 relaxation of the stack in our DFT code, 16 runs (168 atoms): 55 to 116 s each on 16 vCPUs (AMD EPYC, Intel Xeon)."]}